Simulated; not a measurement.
{"formula": "La2GeSi2", "space_group": "Cmcm", "property": "plasma frequency and Fermi velocity", "method": {"name": "r²SCAN", "program": "The DFT code and BoltzTraP2 26.3.1", "known_error": "In our tests on 28 metals, its plasma frequencies missed the measured ones by 13% in the median and were mostly too high, most of all in the magnets Fe and FeSn, at 1.7 and 2.6 times the measured."}, "notes": ["BoltzTraP2 interpolated the bands from 1076 irreducible k-points. The sums over the Fermi surface are at 300 K, without spin–orbit coupling. The plasma frequency is Drude's, unscreened. All electrons are taken to have one mean free path λ, which isn't calculated. Correlations that make electrons heavier are left out.", "These are the figures of the magnetic order that is given, and can change much with that order."], "caution": "The crystal's structure or ground state is in some doubt; see the notes after the results.", "structure": {"cell": {"a": 4.283, "b": 25.062, "c": 4.451}, "sites": [["La", "4c", 0, 0.0698, 0.25], ["La", "4c", 0, 0.7019, 0.25], ["Ge", "4c", 0, 0.8308, 0.25], ["Si", "4c", 0, 0.3857, 0.25], ["Si", "4c", 0, 0.479, 0.25]], "relaxed_in": "r²SCAN", "starting_structure": "a calculated one, made by putting other elements into a structure from the Materials Project or the Crystallography Open Database and relaxing it with the learned potential PET-OMat"}, "values": {"plasma_frequency_eV": 3.33, "rms_fermi_velocity_1e5_m_per_s": 4.66, "resistivity_times_mean_free_path_1e-16_ohm_m2": 22.7, "lowest_plasma_frequency_eV": 2.11, "highest_plasma_frequency_eV": 3.88, "resistivity_times_mean_free_path_along_best_axis_1e-16_ohm_m2": 17.6, "resistivity_times_mean_free_path_along_worst_axis_1e-16_ohm_m2": 51.8, "spin_polarisation_of_current_percent": -8}, "ground_state": {"method": "r²SCAN", "program": "dft", "energy_above_hull_meV_per_atom": 16, "magnetic_order": "ferromagnetic", "kind_of_order_is_decided_in_this_method": false}, "notes_on_the_results": {"notes": ["The plasma frequency is 3.88 eV along c, 3.70 along a and 2.11 along b, with a root mean square of 3.33.", "The resistivity times λ is 17.6 × 10⁻¹⁶ Ω m² along c, 17.9 along a and 51.8 along b, with a harmonic mean of 22.7.", "The mean plasma frequency is 2.26 eV for the majority spin and 2.45 eV for the minority spin, which add in squares. In these sums the two spins have 0.16 and 0.30 states per eV and atom, with root-mean-square velocities of 5.35 and 4.25 × 10⁵ m/s. With one relaxation time, the current's spin polarisation is 8%, in favour of the minority spin.", "The remaining notes are on the crystal's structure and ground state.", "The magnetic order is undecided, since a rougher run with opposed spins, which are slight within the atomic spheres, ended near or below parallel spins and wasn't followed up. DFT often gives a metal weak moments that the real one lacks, so this one's may not be real."]}, "run_times": {"this_property": ["r²SCAN single point with band energies, 7 runs (10 atoms, 495 k-points, spin-polarised): from 28 s (bands at 85 k-points) to 89 s (bands at 1,076 k-points) on 16 vCPUs (AMD EPYC), summing to 6.0 min.", "BoltzTraP2, band interpolation and Boltzmann transport, 4 runs (10 atoms, 11 bands): from 5 s (85 irreducible k-points) to 11 s (1,076 irreducible k-points) on 4 vCPUs (AMD EPYC), summing to 28 s.", "Together these used 98 vCPU-minutes."]}}